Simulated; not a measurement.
{"formula": "RbBiCr2O8", "space_group": "Pnna", "property": "band gap", "method": {"name": "HSE06, without phonons or spin–orbit coupling, but for the values that name the coupling", "program": "dft", "known_error": "We have no test on chromates, and in our tests on 35 oxides of other early transition metals with wide gaps, HSE06 lay 1.0 eV above the measured edge of absorption on average."}, "notes": ["The chromate ion also absorbs light below this gap, by an excitation within the ion, so the gap is no edge of absorption.", "The change that spin–orbit coupling makes to the gap is from HSE06 made self-consistent with it.", "HSE06's band edges weren't searched for again with the coupling, so its gap with that may really be narrower."], "caution": "The crystal's structure or ground state is in some doubt; see the notes after the results.", "structure": {"cell": {"a": 10.056, "b": 13.079, "c": 5.707}, "sites": [["Rb", "4d", 0.0797, 0.25, 0.25], ["Bi", "4c", 0.25, 0, 0.7067], ["Cr", "8e", 0.0846, 0.5849, 0.2668], ["O", "8e", 0.0752, 0.1138, 0.7919], ["O", "8e", 0.0993, 0.0324, 0.315], ["O", "8e", 0.1547, 0.6531, 0.0633], ["O", "8e", 0.1597, 0.6007, 0.5278]], "relaxed_in": "r²SCAN", "starting_structure": "a measured one from the Crystallography Open Database"}, "values": {"band_gap_eV": 3.39, "gap_type": "direct", "valence_top_at": "Γ", "conduction_bottom_at": "Γ", "least_direct_gap_eV": 3.39, "band_gap_with_spin_orbit_eV": 3.19, "least_direct_gap_with_spin_orbit_eV": 3.19}, "ground_state": {"method": "r²SCAN", "program": "dft", "energy_above_hull_meV_per_atom": 0, "band_gap_eV": 2.52, "band_gap_with_spin_orbit_eV": 2.36, "magnetic_order": "none"}, "notes_on_the_results": {"notes": ["The remaining notes are on the crystal's structure and ground state.", "The ground state's band edges weren't searched for again with spin–orbit coupling, so its gap with that may be too wide."]}, "run_times": {"this_property": ["HSE06 single point with band energies (48 atoms, 18 k-points, bands at 6 k-points): 73 s on 32 vCPUs (Intel Xeon).", "HSE06 single point (48 atoms, 6 k-points): 26 s on 16 vCPUs (AMD EPYC).", "HSE06+SOC single point (48 atoms, 6 k-points): 1.8 min on 32 vCPUs (AMD EPYC).", "Together these used 1.7 vCPU-hours."]}}